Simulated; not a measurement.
{"formula": "La2HfPt3Ge4", "space_group": "P-4m2", "property": "band gap", "method": {"name": "HSE06, without phonons or spin–orbit coupling", "program": "dft", "known_error": "In our tests HSE06 closed several narrow gaps, of up to 0.3 eV, and an optical one of 0.75 eV. A zero can also be false where the real crystal has a lower symmetry."}, "structure": {"cell": {"a": 4.319, "c": 10.851}, "sites": [["La", "2g", 0, 0.5, 0.2653], ["Hf", "1a", 0, 0, 0], ["Pt", "1b", 0.5, 0.5, 0], ["Pt", "2g", 0, 0.5, 0.618], ["Ge", "1c", 0.5, 0.5, 0.5], ["Ge", "1d", 0, 0, 0.5], ["Ge", "2g", 0, 0.5, 0.8519]], "relaxed_in": "r²SCAN", "starting_structure": "a calculated one from the Alexandria database"}, "values": {"band_gap_eV": 0.0, "band_gap_with_spin_orbit_eV": null}, "ground_state": {"method": "r²SCAN", "program": "dft", "energy_above_hull_meV_per_atom": 71, "band_gap_eV": 0.0, "band_gap_with_spin_orbit_eV": 0.0, "magnetic_order": "none"}, "notes_on_the_results": {"notes": ["HSE06 with spin–orbit coupling wasn't run, since so plain a metal would have no gap with it either."]}, "run_times": {"this_property": ["HSE06 single point with band energies (10 atoms, 147 k-points, bands at 9 k-points): 1.8 min on 16 vCPUs (Intel Xeon)."]}}